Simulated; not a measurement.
{"formula": "La3BiSb2", "space_group": "Immm", "property": "orbital make-up of the electronic states", "method": {"name": "r²SCAN+rVV10, with Löwdin's projections of the states", "program": "our DFT code", "known_error": "In our tests on 61 crystals, our DFT code and VASP agreed within 0.05 eV on a centre and 1 point on a share nine times in ten, but another choice of orbitals often changes a share by 10 to 60% of itself, and typically moves a centre by 0.1 eV, or by 0.3 for an early metal's d and 0.7 for a metal's p."}, "notes": ["Our DFT code projects the states on free atoms' orbitals, made orthogonal by Löwdin's method, and our own script averages over energy, so counts and shares are approximate.", "A shell's centre is the mean energy of the middle 80% of its filled states, over all its element's atoms, and its marks are the means around their 10% and 90% points. Its count includes its share of the bonds, so a formally empty shell has one too.", "Energies are from the Fermi level, and states are counted down to −12 eV, or −17 for La 5d, Bi 6s, Bi 6p, Sb 5s and Sb 5p. A shell may have gaps between its marks, so its centre is a mean and needn't be a level. Weight in a distant band can pull a mark far out, and the centre too.", "Densities of states are of both spins, and are converged to about 5%, except beside narrow peaks and in dips. Those at the Fermi level are averaged over about 0.1 eV, so beside a steep edge they take in its tail.", "The rest of the states lies in shells that aren't named, such as most elements' outer s, or in no orbital, as between the atoms. Most metals' empty p shells aren't projected on, so their neighbours' counts and shares take in part of that weight.", "The d shell of La is wide enough to take in part of the neighbours' states, so its weight in the filled states and at the Fermi level can be too high.", "The f shell of La is empty in the free atom, so its count is mixed in from other states, and its weight in the filled states and at the Fermi level depends much on the projection.", "These states are calculated without spin–orbit coupling, which would split Bi 6p and Sb 5p."], "structure": {"cell": {"a": 4.64, "b": 6.563, "c": 13.922}, "sites": [["La", "2a", 0, 0, 0], ["La", "4i", 0, 0, 0.3307], ["Bi", "2d", 0.5, 0, 0.5], ["Sb", "4j", 0.5, 0, 0.166]], "relaxed_in": "r²SCAN+rVV10", "starting_structure": "a calculated one from the Alexandria database"}, "values": {"filled_shells": {"La 5d": {"electrons_per_atom": 1.9, "centre_eV": null, "lower_mark_eV": null, "upper_mark_eV": -0.9}, "La 4f": {"electrons_per_atom": 0.2, "centre_eV": -1.15, "lower_mark_eV": -3.5, "upper_mark_eV": -0.4}, "Bi 6s": {"electrons_per_atom": 1.6, "centre_eV": -10.14, "lower_mark_eV": -10.3, "upper_mark_eV": -9.8}, "Bi 6p": {"electrons_per_atom": 3.7, "centre_eV": -1.56, "lower_mark_eV": -2.6, "upper_mark_eV": -0.7}, "Sb 5s": {"electrons_per_atom": 1.5, "centre_eV": -8.5, "lower_mark_eV": -8.8, "upper_mark_eV": -8.2}, "Sb 5p": {"electrons_per_atom": 3.8, "centre_eV": -1.69, "lower_mark_eV": -2.7, "upper_mark_eV": -0.9}}, "states_at_the_fermi_level_per_eV_per_atom": 0.076, "mean_states_per_eV_per_atom_in_ranges_from_the_fermi_level": {"−1.5 to 0 eV": 0.8, "−0.3 to 0 eV": 0.088, "0 to 0.3 eV": 0.079, "0 to 1.5 eV": 0.35}, "shares_at_the_fermi_level_percent": {"La 5d": 44, "Sb 5p": 26, "Bi 6p": 16, "La 4f": 12, "the rest": 2}, "states_at_the_fermi_level_per_eV_per_atom_of_its_element": {"La 5d": 0.068, "La 4f": 0.019, "Bi 6s": 0.0, "Bi 6p": 0.073, "Sb 5s": 0.0, "Sb 5p": 0.059}}, "ground_state": {"method": "r²SCAN+rVV10", "program": "our DFT code", "energy_above_hull_meV_per_atom": 1, "magnetic_order": "none"}, "notes_on_the_results": {"notes": ["Part of La 5d lies far down, among the s bands, which pull its lower mark down to −6.8 eV, and can pull its centre too, which comes out at −1.97 eV, so neither is given as a value.", "Within 1.5 eV of the Fermi level the density of states, per eV and atom and averaged over about 0.1 eV, is highest (2.40) at the lower end of that range. Within 1.5 eV of the Fermi level it is lowest (0.062) at +0.05 eV.", "The remaining notes are on the crystal's structure and ground state.", "Spin–orbit coupling takes the ground state's density of states at the Fermi level from 0.08 to 0.12 per eV per atom."]}, "run_times": {"this_property": ["Our DFT code, r²SCAN+rVV10 single point with density of states (6 atoms, 8×8×8 k-mesh, 15×15×15 k-mesh for the density of states): 35 s on 16 vCPUs (AMD EPYC)."]}}